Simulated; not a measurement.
{"formula": "Y5RhSe4", "space_group": "I4/mmm", "property": "relaxed structure and formation energy", "method": {"name": "r²SCAN", "program": "dft", "known_error": "On compounds other than oxides and halides in our tests, it missed measured formation enthalpies by 0.06 eV per atom and volumes by 1.6% on average. Its competing phases and elements may have used any of our builds. Put on one zero, their energies agreed within 0.13 meV per atom in nine of ten, but about one magnetic run in fifty ended in another state."}, "notes": ["A learned potential took the relaxation's first steps, and DFT finished it. No distortion of lower symmetry was looked for, except any that an order of spins or orbitals brings, so the crystal may be unstable against one.", "The hull is built from a list of measured and predicted phases of these elements, in the same method. Most of those were relaxed by a learned potential and then loosely by DFT, which in a few left the potential's cell as it was.", "In our tests the cohesive energies of 22 transition metals missed by 0.4 eV per atom on average, and a compound carries its elements' errors in proportion.", "The states at the Fermi level are averaged over about 0.1 eV.", "A label such as Y1 counts that element's sites, in the structure's order.", "The formation energy is relative to hcp Y (ferromagnetic in r²SCAN, unlike the real metal; the moments lower that metal by about 40 meV per Y atom), fcc Rh and trigonal Se.", "Our list of phases has no other structure of this formula, so none was compared."], "values": {"formation_energy_eV_per_atom": -1.767, "energy_above_hull_meV_per_atom": 49, "cohesive_energy_eV_per_atom": 5.38, "band_gap_eV": 0.0, "states_at_fermi_level_per_eV_per_atom": 0.45, "unenhanced_sommerfeld_coefficient_mJ_per_K2_per_mol_of_atoms": 1.06, "density_g_per_cm3": 5.98, "volume_Å3_per_atom": 23.95, "magnetic_order": "none", "dimensions_of_bonding": 3, "is_polar": false, "nearest_neighbours_Å": {"Y–Rh": 2.65, "Y–Se": 2.89}, "neighbours": {"Y1": "4 Rh at 2.87 Å and 2 Se at 3.04 Å", "Y2": "6 Se (4 at 2.89, 1 at 2.90 and 1 at 2.96 Å) [YSe₆ octahedron, angles 83 to 97°]", "Y3": "1 Rh at 2.65 Å and 5 Se (4 at 2.90 and 1 at 2.99 Å)", "Rh": "6 Y (2 at 2.65 and 4 at 2.87 Å) [octahedron]", "Se1": "6 Y (4 at 2.90, 1 at 2.96 and 1 at 3.04 Å)", "Se2": "6 Y (4 at 2.89, 1 at 2.90 and 1 at 2.99 Å)"}, "shortest_distances_of_other_pairs_Å": {"Y–Y": 3.84}, "lowest_mixture_of_other_formulas": [{"formula": "Y6RhSe5", "space_group": "C2/m", "share_of_atoms": 0.96, "formation_energy_eV_per_atom": -1.855, "structure_is_from": "Alexandria"}, {"formula": "YRh", "space_group": "Pm-3m", "share_of_atoms": 0.04, "formation_energy_eV_per_atom": -0.874, "structure_is_from": "the Materials Project"}], "energy_above_that_mixture_meV_per_atom": 49}, "structure": {"cell": {"a": 4.06, "c": 29.065}, "sites": [["Y", "2a", 0, 0, 0], ["Y", "4e", 0, 0, 0.2062], ["Y", "4e", 0, 0, 0.4088], ["Rh", "2b", 0, 0, 0.5], ["Se", "4e", 0, 0, 0.1044], ["Se", "4e", 0, 0, 0.3058]], "relaxed_in": "r²SCAN", "before_relaxation": {"source": "a calculated one from the Alexandria database", "space_group": "I4/mmm", "cell": {"a": 4.074, "c": 29.193}, "sites": [["Y", "2a", 0, 0, 0], ["Y", "4e", 0, 0, 0.2059], ["Y", "4e", 0, 0, 0.4077], ["Rh", "2b", 0, 0, 0.5], ["Se", "4e", 0, 0, 0.1046], ["Se", "4e", 0, 0, 0.3056]]}}, "notes_on_the_results": {"notes": ["Through its 2 Se, Y1 shares corners with 10 Y (Y–Se–Y 82 to 180°). Through its 6 Se, Y2 shares edges with 12 Y, and corners with 6 Y (Y–Se–Y 166 to 180°). Through its 5 Se, Y3 shares edges with 8 Y, and corners with 9 Y (Y–Se–Y 82 to 180°). That count leaves out Rh.", "No lower state came from starting with parallel or opposed spins."]}, "run_times": {"relaxation_and_ground_state": ["The learned potential PET-MAD, first guess at the structure, which DFT may not use (10 atoms): 13 s on 4 vCPUs (AMD EPYC).", "r²SCAN single point, 8 runs (10 atoms): from 9 s (144 k-points, light settings) to 19 s (144 k-points, spin-polarised, light settings) on 4 vCPUs (AMD EPYC), summing to 2.1 min.", "r²SCAN single point, 4 runs (20 atoms, spin-polarised, light settings): from 10 s to 23 s (both of those: 72 k-points) on 16 vCPUs (AMD EPYC), summing to 68 s.", "r²SCAN relaxation, 2 runs (10 atoms, 5 steps): 14 s (243 k-points) and 14 s (400 k-points) on 16 vCPUs (AMD EPYC).", "r²SCAN single point with band energies (10 atoms, 200 k-points, bands at 106 k-points): 9 s on 16 vCPUs (AMD EPYC).", "Together these used 37 vCPU-minutes."]}}